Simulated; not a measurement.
{"series": "Ions by the loss of Cp from MCp2H, in the gas", "what_changes": "the central atom, M", "about": "These values are gathered from the members' own records, and the series may have further members that aren't given here. A pair of members is compared in the methods that have both. The methods disagree on it if two put it in opposite orders, each by more than any stated margin, and it's otherwise too close to tell if one is within that margin. Signs are counted likewise. A percentage is null where the mean size is within the margin. Agreement between methods doesn't show that they're right.", "quantities": [{"quantity": "the threshold at 0 K of dissociative attachment, with the electron on what is lost, in eV", "methods_and_checks": ["A threshold is the least energy that an electron has to bring for the parts at rest, with no barrier or resonance calculated, and a negative one means that the step gives out energy. Single points in PySCF, in a triple-zeta basis with diffuse functions (quadruple zeta for CCSD(T)), on ωB97X-D3(BJ) structures, with a shared spin–orbit shift and, unless the value is vertical, zero-point energy. A member may never have been made. Each ion has the lowest form that any start reached. Other isomers weren't searched for, and may lie lower. Thresholds of attachment aren't checked against measurements."], "members": [{"member": "e⁻ + ScCp2H → ScCpH + Cp⁻", "ωB97M-V": 2.57, "PBE0-D3(BJ)": 2.61, "r²SCAN-D4": 2.69, "B2GP-PLYP-D3(BJ)": 2.85}, {"member": "e⁻ + YCp2H → YCpH + Cp⁻", "ωB97M-V": 2.92, "PBE0-D3(BJ)": 2.77, "r²SCAN-D4": 2.74, "B2GP-PLYP-D3(BJ)": 2.94}, {"member": "e⁻ + LaCp2H → LaCpH + Cp⁻", "ωB97M-V": 2.68, "PBE0-D3(BJ)": 2.49, "r²SCAN-D4": 2.41, "B2GP-PLYP-D3(BJ)": 2.72}, {"member": "e⁻ + HfCp2H → HfCpH + Cp⁻", "note": "The methods disagree on the spin of HfCpH: the triplet is lower in r²SCAN-D4, by up to 0.05 eV. The relaxed HfCpH is taken as the singlet in every method. In ωB97M-V, HfCpH is a mixture of spins (⟨S²⟩ is 0.52, against 0.00 for a pure singlet), and no energy is corrected for that. Its own record has more doubts.", "ωB97M-V": 3.08, "PBE0-D3(BJ)": 3.13, "r²SCAN-D4": 3.14, "B2GP-PLYP-D3(BJ)": 3.24}, {"member": "e⁻ + MoCp2H → MoCpH + Cp⁻", "note": "The quintet of MoCpH lies too close to its triplet to be sure of its spin.", "ωB97M-V": 3.15, "PBE0-D3(BJ)": 3.16, "r²SCAN-D4": 3.13, "B2GP-PLYP-D3(BJ)": 3.4}, {"member": "e⁻ + WCp2H → WCpH + Cp⁻", "ωB97M-V": 3.63, "PBE0-D3(BJ)": 3.62, "r²SCAN-D4": 3.55, "B2GP-PLYP-D3(BJ)": 3.8}], "agreement": {"margin": 0.05, "all methods": {"on_each_member's_sign": {"agree": 6, "disagree": 0}, "on_each_pair's_order": {"agree": 12, "disagree": 1, "too_close_to_tell": 2}}, "PBE0-D3(BJ) against ωB97M-V": {"on_each_member's_sign": {"agree": 6, "disagree": 0}, "on_each_pair's_order": {"agree": 13, "disagree": 1, "too_close_to_tell": 1}, "mean_difference": -0.0417, "mean_absolute_difference_as_percent_of_the_mean_size": 2.5, "mean_absolute_difference_in_changes_between_members_as_percent_of_their_mean_size": 26.1}, "r²SCAN-D4 against ωB97M-V": {"on_each_member's_sign": {"agree": 6, "disagree": 0}, "on_each_pair's_order": {"agree": 12, "disagree": 1, "too_close_to_tell": 2}, "mean_difference": -0.0617, "mean_absolute_difference_as_percent_of_the_mean_size": 4.0, "mean_absolute_difference_in_changes_between_members_as_percent_of_their_mean_size": 39.7}, "B2GP-PLYP-D3(BJ) against ωB97M-V": {"on_each_member's_sign": {"agree": 6, "disagree": 0}, "on_each_pair's_order": {"agree": 14, "disagree": 1}, "mean_difference": 0.153, "mean_absolute_difference_as_percent_of_the_mean_size": 5.1, "mean_absolute_difference_in_changes_between_members_as_percent_of_their_mean_size": 28.2}}}, {"quantity": "the threshold at 0 K of dissociative ionisation, in eV", "methods_and_checks": ["A threshold is the least energy that an electron has to bring for the parts at rest, with no barrier or resonance calculated, and a negative one means that the step gives out energy. Single points in PySCF, in a triple-zeta basis with diffuse functions (quadruple zeta for CCSD(T)), on ωB97X-D3(BJ) structures, with a shared spin–orbit shift and, unless the value is vertical, zero-point energy. A member may never have been made. Each ion has the lowest form that any start reached. Other isomers weren't searched for, and may lie lower. The check that follows covers only the members that are marked as within it. On 16 measured thresholds of dissociative ionisation (of halomethanes, three hydrides and three carbonyls), ωB97M-V is off by a mean of 0.25 eV (2.1%), which passes the limit of 3% that was set beforehand, as do its trends."], "members": [{"member": "e⁻ + ScCp2H → ScCpH⁺ + Cp + 2 e⁻", "ωB97M-V": 10.26, "PBE0-D3(BJ)": 10.18, "r²SCAN-D4": 10.14, "B2GP-PLYP-D3(BJ)": 10.49}, {"member": "e⁻ + YCp2H → YCpH⁺ + Cp + 2 e⁻", "ωB97M-V": 10.04, "PBE0-D3(BJ)": 9.88, "r²SCAN-D4": 9.84, "B2GP-PLYP-D3(BJ)": 10.18}, {"member": "e⁻ + LaCp2H → LaCpH⁺ + Cp + 2 e⁻", "ωB97M-V": 9.35, "PBE0-D3(BJ)": 9.19, "r²SCAN-D4": 9.13, "B2GP-PLYP-D3(BJ)": 9.5}, {"member": "e⁻ + HfCp2H → HfCpH⁺ + Cp + 2 e⁻", "ωB97M-V": 11.1, "PBE0-D3(BJ)": 10.95, "r²SCAN-D4": 10.95, "B2GP-PLYP-D3(BJ)": 11.22}, {"member": "e⁻ + MoCp2H → MoCpH⁺ + Cp + 2 e⁻", "ωB97M-V": 11.26, "PBE0-D3(BJ)": 11.16, "r²SCAN-D4": 11.08, "B2GP-PLYP-D3(BJ)": 11.59}, {"member": "e⁻ + WCp2H → WCpH⁺ + Cp + 2 e⁻", "ωB97M-V": 11.72, "PBE0-D3(BJ)": 11.62, "r²SCAN-D4": 11.51, "B2GP-PLYP-D3(BJ)": 11.98}], "agreement": {"margin": 0.05, "all methods": {"on_each_member's_sign": {"agree": 6, "disagree": 0}, "on_each_pair's_order": {"agree": 15, "disagree": 0}}, "PBE0-D3(BJ) against ωB97M-V": {"on_each_member's_sign": {"agree": 6, "disagree": 0}, "on_each_pair's_order": {"agree": 15, "disagree": 0}, "mean_difference": -0.125, "mean_absolute_difference_as_percent_of_the_mean_size": 1.2, "mean_absolute_difference_in_changes_between_members_as_percent_of_their_mean_size": 3.9}, "r²SCAN-D4 against ωB97M-V": {"on_each_member's_sign": {"agree": 6, "disagree": 0}, "on_each_pair's_order": {"agree": 15, "disagree": 0}, "mean_difference": -0.18, "mean_absolute_difference_as_percent_of_the_mean_size": 1.7, "mean_absolute_difference_in_changes_between_members_as_percent_of_their_mean_size": 4.3}, "B2GP-PLYP-D3(BJ) against ωB97M-V": {"on_each_member's_sign": {"agree": 6, "disagree": 0}, "on_each_pair's_order": {"agree": 15, "disagree": 0}, "mean_difference": 0.205, "mean_absolute_difference_as_percent_of_the_mean_size": 1.9, "mean_absolute_difference_in_changes_between_members_as_percent_of_their_mean_size": 9.1}}}, {"quantity": "the threshold at 0 K of dissociative attachment, with the electron on what remains, in eV", "methods_and_checks": ["A threshold is the least energy that an electron has to bring for the parts at rest, with no barrier or resonance calculated, and a negative one means that the step gives out energy. Single points in PySCF, in a triple-zeta basis with diffuse functions (quadruple zeta for CCSD(T)), on ωB97X-D3(BJ) structures, with a shared spin–orbit shift and, unless the value is vertical, zero-point energy. A member may never have been made. Each ion has the lowest form that any start reached. Other isomers weren't searched for, and may lie lower. Thresholds of attachment aren't checked against measurements."], "members": [{"member": "e⁻ + ScCp2H → ScCpH⁻ + Cp", "note": "The triplet of ScCpH⁻ lies too close to its singlet to be sure of its spin. In ωB97M-V, ScCpH⁻ is a mixture of spins (⟨S²⟩ is 0.63, against 0.00 for a pure singlet), and no energy is corrected for that.", "ωB97M-V": 4.11, "PBE0-D3(BJ)": 3.92, "r²SCAN-D4": 3.82, "B2GP-PLYP-D3(BJ)": 4.33}, {"member": "e⁻ + YCp2H → YCpH⁻ + Cp", "ωB97M-V": 4.07, "PBE0-D3(BJ)": 3.94, "r²SCAN-D4": 3.75, "B2GP-PLYP-D3(BJ)": 4.12}, {"member": "e⁻ + LaCp2H → LaCpH⁻ + Cp", "ωB97M-V": 3.91, "PBE0-D3(BJ)": 3.64, "r²SCAN-D4": 3.49, "B2GP-PLYP-D3(BJ)": 3.97}, {"member": "e⁻ + HfCp2H → HfCpH⁻ + Cp", "note": "In the reference determinant of B2GP-PLYP-D3(BJ), HfCpH⁻ is a mixture of spins (⟨S²⟩ is 1.12, against 0.75 for a pure doublet), which makes B2GP-PLYP-D3(BJ) less sure.", "ωB97M-V": 4.56, "PBE0-D3(BJ)": 4.5, "r²SCAN-D4": 4.39, "B2GP-PLYP-D3(BJ)": 4.77}, {"member": "e⁻ + MoCp2H → MoCpH⁻ + Cp", "ωB97M-V": 4.09, "PBE0-D3(BJ)": 4.02, "r²SCAN-D4": 3.81, "B2GP-PLYP-D3(BJ)": 4.51}, {"member": "e⁻ + WCp2H → WCpH⁻ + Cp", "ωB97M-V": 4.63, "PBE0-D3(BJ)": 4.67, "r²SCAN-D4": 4.5, "B2GP-PLYP-D3(BJ)": 4.73}], "agreement": {"margin": 0.05, "all methods": {"on_each_member's_sign": {"agree": 6, "disagree": 0}, "on_each_pair's_order": {"agree": 11, "disagree": 0, "too_close_to_tell": 4}}, "PBE0-D3(BJ) against ωB97M-V": {"on_each_member's_sign": {"agree": 6, "disagree": 0}, "on_each_pair's_order": {"agree": 12, "disagree": 0, "too_close_to_tell": 3}, "mean_difference": -0.113, "mean_absolute_difference_as_percent_of_the_mean_size": 3.0, "mean_absolute_difference_in_changes_between_members_as_percent_of_their_mean_size": 39.3}, "r²SCAN-D4 against ωB97M-V": {"on_each_member's_sign": {"agree": 6, "disagree": 0}, "on_each_pair's_order": {"agree": 12, "disagree": 0, "too_close_to_tell": 3}, "mean_difference": -0.268, "mean_absolute_difference_as_percent_of_the_mean_size": 6.3, "mean_absolute_difference_in_changes_between_members_as_percent_of_their_mean_size": 37.5}, "B2GP-PLYP-D3(BJ) against ωB97M-V": {"on_each_member's_sign": {"agree": 6, "disagree": 0}, "on_each_pair's_order": {"agree": 11, "disagree": 0, "too_close_to_tell": 4}, "mean_difference": 0.177, "mean_absolute_difference_as_percent_of_the_mean_size": 4.2, "mean_absolute_difference_in_changes_between_members_as_percent_of_their_mean_size": 47.9}}}]}